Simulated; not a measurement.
{"formula": "LaCo6As4", "space_group": "P-6m2", "property": "electric field gradients and quadrupole couplings", "method": {"name": "r²SCAN", "program": "dft", "known_error": "In our tests on 74 crystals, none a known magnet or with a U, 83 quadrupole couplings lay typically 10% from the measured ones, but small ones can be far off, and in four salts with nearly degenerate d orbitals Fe's Mössbauer splittings were mostly 1.6 to 3 times too large."}, "notes": ["The gradients are for atoms at rest. Vzz is the tensor's principal value of largest size. A coupling is the size of eQVzz/h, for the isotope's tabulated quadrupole moment Q (Stone, IAEA, INDC(NDS)-0833, 2021). A site's number counts its element's sites in the structure's order.", "The remaining notes are on the crystal's structure and ground state.", "r²SCAN puts the magnetic metals Cr, Fe and Co too low in energy beside many of their compounds, so one that has been made can seem unstable, most of all where that element is among its competing phases.", "r²SCAN can give a metal moments that are too large, or that the real one lacks, and can choose the wrong order."], "caution": "Some of these results are doubtful; see the notes after them.", "values": {"sites": {"La": {"Vzz_1e21_V_per_m2": -6.69, "asymmetry": 0.02, "isotope": "139La", "quadrupole_coupling_size_MHz": 33.3, "highest_NQR_line_MHz": 7.14}, "Co1": {"Vzz_1e21_V_per_m2": 2.87, "asymmetry": 0.96, "isotope": "59Co", "quadrupole_coupling_size_MHz": 29.1, "highest_NQR_line_MHz": 5.63}, "Co2": {"Vzz_1e21_V_per_m2": 1.83, "asymmetry": 0.29, "isotope": "59Co", "quadrupole_coupling_size_MHz": 18.5, "highest_NQR_line_MHz": 3.94}, "As1": {"Vzz_1e21_V_per_m2": -1.63, "asymmetry": 0.87, "Vzz_axis": "along c", "isotope": "75As", "quadrupole_coupling_size_MHz": 12.3, "highest_NQR_line_MHz": 6.86}, "As2": {"Vzz_1e21_V_per_m2": 3.99, "asymmetry": 0.78, "Vzz_axis": "at right angles to c", "isotope": "75As", "quadrupole_coupling_size_MHz": 30.0, "highest_NQR_line_MHz": 16.4}}}, "structure": {"cell": {"a": 6.824, "c": 3.838}, "sites": [["La", "1a", 0, 0, 0], ["Co", "3j", 0.5375, 0.4625, 0], ["Co", "3k", 0.2086, 0.7914, 0.5], ["As", "1c", "1/3", "2/3", 0], ["As", "3k", 0.8097, 0.1903, 0.5]], "relaxed_in": "r²SCAN", "starting_structure": "a calculated one from the Alexandria database"}, "ground_state": {"method": "r²SCAN", "program": "dft", "energy_above_hull_meV_per_atom": 129, "magnetic_order": "antiferromagnetic"}, "notes_on_the_results": {"notes": ["By Löwdin's projections, As1's p orbital along the axis of Vzz holds 1.33 electrons, and the two across it 1.30 each on average; As2's p orbital along the axis of Vzz holds 1.16 electrons, and the two across it 1.29 each on average. These counts move charge from anions to cations, so they compare only between sites with like neighbours, and to about 0.03 electron. In our tests an imbalance of under 0.2 electron followed the gradient poorly.", "At La, Co1 and Co2, a coarser mesh of k-points may change the gradient by up to a quarter, or by 0.04 × 10²¹ V/m² where it is small.", "The gradients are those of the magnetic state, whose order, uneven filling of the orbitals or slight distortion can give a site a gradient or an asymmetry that the structure's symmetry forbids. Where it makes a site's atoms differ, the largest is given. Vzz runs from +2.90 to +3.99 at As2, from −2.39 to +2.87 at Co1 and from +1.55 to +1.83 at Co2. An NQR line leaves out the hyperfine field of that order, which would split it.", "Where the asymmetry is near 1, Vzz's sign and axis say little.", "The remaining notes are on the crystal's structure and ground state.", "In its magnetic order, a distortion shifts atoms by up to 0.02 Å, which is averaged out in the structure that is given."]}, "run_times": {"this_property": ["r²SCAN single point with electric field gradients, 2 runs (22 atoms, spin-polarised): 2.0 min (270 k-points) and 5.7 min (616 k-points) on 16 vCPUs (AMD EPYC).", "r²SCAN single point (22 atoms, 416 k-points, spin-polarised): 4.1 min on 16 vCPUs (AMD EPYC).", "Together these used 3.2 vCPU-hours."]}}